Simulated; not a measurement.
{"formula": "Sc2Rh4ZnIn", "space_group": "P4/mmm", "property": "electric field gradients and quadrupole couplings", "method": {"name": "r²SCAN", "program": "dft", "known_error": "In our tests on 74 crystals, 83 quadrupole couplings of various elements lay typically 10% from the measured ones, and within 25% four times in five, though small ones can be far off."}, "notes": ["The gradients are for atoms at rest. Vzz is the tensor's principal value of largest size. A coupling is the size of eQVzz/h, for the isotope's tabulated quadrupole moment Q (Stone, IAEA, INDC(NDS)-0833, 2021). A site's number counts its element's sites in the structure's order.", "Spin–orbit coupling is left out, which can move the gradients at and beside In. In our tests it moved some heavy elements' by next to nothing, and Bi's in Bi₂Se₃ by over half."], "caution": "Some of these results are doubtful; see the notes after them.", "structure": {"cell": {"a": 4.45, "c": 6.292}, "sites": [["Sc", "1a", 0, 0, 0], ["Sc", "1d", 0.5, 0.5, 0.5], ["Rh", "4i", 0, 0.5, 0.2577], ["Zn", "1b", 0, 0, 0.5], ["In", "1c", 0.5, 0.5, 0]], "relaxed_in": "r²SCAN", "starting_structure": "a calculated one from the Open Quantum Materials Database"}, "values": {"sites": {"Sc1": {"Vzz_1e21_V_per_m2": null}, "Sc2": {"Vzz_1e21_V_per_m2": 0.06, "asymmetry": 0.0, "isotope": "45Sc", "quadrupole_coupling_size_MHz": 0.328, "highest_NQR_line_MHz": 0.07}, "Rh": {"Vzz_1e21_V_per_m2": -1.03, "asymmetry": 0.93}, "Zn": {"Vzz_1e21_V_per_m2": null}, "In": {"Vzz_1e21_V_per_m2": 0.24, "asymmetry": 0.0, "Vzz_axis": "along c", "isotope": "115In", "quadrupole_coupling_size_MHz": 4.53, "highest_NQR_line_MHz": 0.754}}}, "ground_state": {"method": "r²SCAN", "program": "dft", "energy_above_hull_meV_per_atom": 5, "magnetic_order": "none"}, "notes_on_the_results": {"notes": ["In 10²¹ V/m², Vzz comes out as −0.05 (asymmetry 0.00) at Sc1 and −0.05 (asymmetry 0.00) at Zn. That isn't given as a value, since it changes much with the k-points.", "By Löwdin's projections, In's p orbital along the axis of Vzz holds 0.80 electrons, and the two across it 0.80 each on average. These counts move charge from anions to cations, so they compare only between sites with like neighbours, and to about 0.03 electron. In our tests an imbalance of under 0.2 electron followed the gradient poorly.", "At Sc2 and Rh, a coarser mesh of k-points may change the gradient by up to a quarter, or by 0.04 × 10²¹ V/m² where it is small.", "Where the asymmetry is near 1, Vzz's sign and axis say little."]}, "run_times": {"this_property": ["r²SCAN single point with electric field gradients (8 atoms, 2,916 k-points): 16 s on 16 vCPUs (AMD EPYC).", "r²SCAN single point with electric field gradients (8 atoms, 1,372 k-points): 28 s on 4 vCPUs (AMD EPYC).", "r²SCAN single point (8 atoms, 720 k-points): 22 s on 4 vCPUs (AMD EPYC).", "Together these used 7.6 vCPU-minutes."]}}